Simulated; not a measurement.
{"formula": "AsSe2", "space_group": "C2/m", "property": "one free layer's structure and bands, and the energy to peel it off the crystal", "method": {"name": "r²SCAN+rVV10, with HSE06 for the gap that is marked so", "program": "dft", "known_error": "In our tests its exfoliation energies lay within the wide scatter of measurements for three crystals and 35% under the one measurement for a fourth, the gaps of 11 monolayers were on average a fifth narrower than tunnelling spectra give on a substrate (which itself narrows them), and the ionisation energies of three dichalcogenides were within 0.15 eV of the usual values on a substrate, so that with the narrow gaps their affinities came out 0.4 to 0.6 eV too large, while wide-gap BN's ionisation energy was 1.5 eV too small. Those tests were all without HSE06."}, "notes": ["Energies are for each Å² that the layer has in the crystal.", "Here k is in the reciprocal vectors of the layer's cell.", "The layer's values leave out spin–orbit coupling.", "The shortest contact between the crystal's layers is Se–Se.", "The layer was relaxed with about 14 Å of vacuum between its images, keeping its symmetry, and wasn't tested for distortions or unstable vibrations. Its cell is converged to about 0.3% by its stress, with any steps made between relaxations in fixed cells.", "The space group and the ground state are the bulk crystal's, as are the sizes of the errors in the later notes, though their warnings about the method hold for the layer too."], "caution": "Some of these results are doubtful; see the notes after them.", "values": {"exfoliation_energy_meV_per_Å2": 19.7, "exfoliation_energy_meV_per_atom": 99, "exfoliation_energy_without_relaxing_the_layer_meV_per_Å2": 24.7, "layer_band_gap_eV": 1.05, "layer_gap_is_direct": false, "layer_least_direct_gap_eV": 1.66, "layer_valence_top_at": "a point near k = (0.19, 0.41)", "layer_conduction_bottom_at": "k = (0, 0.5)", "layer_band_gap_hse06_eV": 1.43, "layer_ionisation_energy_eV": 5.17, "layer_electron_affinity_eV": 4.11, "layer_magnetic_order": "none", "layer_thickness_between_outermost_nuclei_Å": 3.08, "layer_strain_when_freed_percent": {"least": -4.4, "greatest": 0.2}, "layer_spacing_in_the_crystal_Å": 4.94, "shortest_contact_between_layers_Å": 3.3}, "structure": {"free_layer": {"layer_group_in_its_standard_setting": "c2/m11", "cell": {"a": 3.855, "b": 7.743, "gamma": 104.41}, "columns": ["element", "x", "y", "height_Å"], "atoms": [["As", 0.3498, 0.6996, -0.337], ["As", 0.6502, 0.3003, 0.337], ["Se", 0.7461, 0.4923, -1.538], ["Se", 0.0529, 0.1058, -0.875], ["Se", 0.9471, 0.8942, 0.875], ["Se", 0.2539, 0.5077, 1.538]], "relaxed_in": "r²SCAN+rVV10"}, "bulk_crystal": {"cell": {"a": 15.691, "b": 3.849, "c": 12.05, "beta": 124.97}, "sites": [["As", "4i", 0.1293, 0, 0.4377], ["As", "4i", 0.1836, 0, 0.0597], ["Se", "4i", 0.1675, 0, 0.8498], ["Se", "4i", 0.2973, 0, 0.6496], ["Se", "4i", 0.4084, 0, 0.4375], ["Se", "4i", 0.467, 0, 0.0671]], "relaxed_in": "r²SCAN+rVV10", "starting_structure": "a guess, made by putting other elements into another crystal's structure, and relaxing or resizing it with learned potentials"}}, "ground_state": {"method": "r²SCAN+rVV10", "program": "dft", "energy_above_hull_meV_per_atom": 37, "magnetic_order": "none"}, "notes_on_the_results": {"notes": ["Where the edges lie is less sure than the gap, since other valleys may come close.", "In HSE06, by the DFT code, at the same positions and without spin–orbit coupling, the layer's gap is 1.43 eV, indirect by 0.64 eV. The crystal's gap in HSE06 is 1.08 eV.", "The remaining notes are on the crystal's structure and ground state.", "Another structure of this formula, one from Alexandria in space group C2, lies 22 meV per atom below the crystal.", "At its size, the gap in r²SCAN+rVV10 is typically 20 to 40% too narrow, by our tests, and can be under half the real one."]}, "run_times": {"this_property": ["r²SCAN+rVV10 single point, 6 runs (12 atoms, 128 k-points): 12 to 21 s each on 16 vCPUs (AMD EPYC), summing to 1.8 min.", "r²SCAN+rVV10 single point, 3 runs (6 atoms, cell with vacuum): from 12 s (18 k-points) to 16 s (32 k-points) on 4 vCPUs (AMD EPYC), summing to 43 s.", "r²SCAN+rVV10 relaxation in a fixed cell, 12 runs (6 atoms, 32 k-points, cell with vacuum): from 9 s (7 steps) to 15 s (6 steps) on 16 vCPUs (AMD EPYC), summing to 2.5 min.", "r²SCAN+rVV10 single point with band energies (6 atoms, 18 k-points, bands at 64 k-points, cell with vacuum): 10 s on 16 vCPUs (AMD EPYC).", "r²SCAN+rVV10 single point with band energies (6 atoms, 18 k-points, bands at 45 k-points, cell with vacuum): 24 s on 4 vCPUs (AMD EPYC).", "HSE06 single point with band energies (6 atoms, 40 k-points, bands at 4 k-points, cell with vacuum): 27 s on 32 vCPUs (AMD EPYC).", "HSE06 single point with band energies (12 atoms, 54 k-points, bands at 8 k-points): 38 s on 16 vCPUs (AMD EPYC).", "Together these used 99 vCPU-minutes."]}}